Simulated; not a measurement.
{"title": "The residual resistivity of Cu (fcc) with Nb on sites of Cu, 12.0 for each 100 of all its sites", "composition, at.%": {"Cu": 88.0, "Nb": 12.0}, "the perfect crystal": "Cu (fcc), Fm-3m (225)", "series": ["The residual resistivity of Cu (fcc) with Nb on sites of Cu", "The residual resistivity of Cu (fcc) with defects, about 12 for each 100 of all the crystal's sites", "The residual resistivity of metals with Nb on sites of the host, about 12 for each 100 of all the crystal's sites"], "method": "The Kubo–Greenwood formula, summed by our own script on the levels and velocities of plane-wave PAW DFT in VASP 6.6.1, in r²SCAN, PBEsol and LDA, all on structures that PBEsol relaxed at 400 eV on 2×2×2 k-points. Each method has one self-consistent run on each cell, on 8 other inequivalent k-points, at 400 eV, with a Gaussian smearing of 0.1 eV and the PBE PAW datasets Cu and Nb_pv. The runs have no spin, and no moments were tried. A periodic cell conducts perfectly by itself, so each one's conductivity, as a mean over directions, was summed with an added scattering rate η of 0.1 to 0.5 eV (a Lorentzian's half width), and fitted to 1/(ρ + aη) + cη. The result is the cells' mean ρ, and the extrapolation is our own. The atoms are at rest, so it leaves out phonons, as well as grain boundaries, surfaces, spin–orbit coupling and localisation beyond the cell.", "structures found by": "Three supercells of different shapes each had 208 Cu sites. In each, 25 random Cu atoms were replaced by Nb. Each cell was shaken and relaxed on the learned potential PET-MAD, and PBEsol then relaxed its atoms and its cell. The disorder is frozen in, and wasn't annealed. We didn't calculate whether the crystal would hold so much, or would hold it in this form, so a real film may instead have other defects, clusters or a second phase.", "our tests": "We compared about 680 of our results with about 3 defects for each 100 sites, in PBEsol, with the dilute limit by another method and program, which they needn't match exactly. In hosts with ample carriers, about 530 defects with no spin gave a median of 0.99 times that limit, with four fifths between 0.78 and 1.22 times, and all between 0.3 and 2.5. Another 70 weak scatterers, whose limit is under 5 µΩ·cm, gave 0.8 to 2.3 times, and 34 that were run with spin 0.2 to 1.9. In semimetals and other hosts with few carriers, 46 gave 0.1 to 3.3 times. That leaves out the cases that we call unresolved and ten whose guests lay in another place, and no larger amount was compared. The functionals share these errors, so their spread is no bound on them.", "lab check": "This method narrowly passed its lab check on crystals. r²SCAN (or PBEsol, for three with moments) was off by a factor of 1.32 on average, where our limit for passing is 1.35, against the measured residual resistivities of 21 crystals with 2 to 26% of vacancies or solutes. It gave 0.6 to 1.3 times the measured value, but 3.5 times for one nitride whose perfect crystal is unstable. It put in the right order all ten pairs that differ only in amount, and whose measured values differ by over 20%. None had interstitials or exchanged atoms, and none was of NiAl, TiN, Ru, Mo, Rh or Ir.", "results": {"r²SCAN": {"the residual resistivity, in µΩ·cm": 125, "the same from each cell alone, µΩ·cm": [130, 127, 119], "the same from η of 0.2 to 0.6 eV, µΩ·cm": 126, "the same for the perfect crystal, which should give zero, µΩ·cm": 0.0, "states at the Fermi level, per eV and atom": 0.45, "the perfect crystal's states there": 0.29}, "PBEsol": {"the residual resistivity, in µΩ·cm": 124, "the same from each cell alone, µΩ·cm": [129, 125, 118], "the same from η of 0.2 to 0.6 eV, µΩ·cm": 125, "the same for the perfect crystal, which should give zero, µΩ·cm": 0.0, "states at the Fermi level, per eV and atom": 0.49, "the perfect crystal's states there": 0.31}, "LDA": {"the residual resistivity, in µΩ·cm": 123, "the same from each cell alone, µΩ·cm": [128, 124, 117], "the same from η of 0.2 to 0.6 eV, µΩ·cm": 124, "the same for the perfect crystal, which should give zero, µΩ·cm": 0.0, "states at the Fermi level, per eV and atom": 0.49, "the perfect crystal's states there": 0.31}}, "the methods' range, as % of their mean": 2, "the resistivity over the number of defects for each 100 of all the sites, µΩ·cm": {"r²SCAN": 10, "PBEsol": 10, "LDA": 10}, "each element's rough share of the states at the Fermi level within the atoms' spheres, in r²SCAN, %": {"Cu": 62, "Nb": 38}, "the relaxed cells, in PBEsol": {"density, g/cm³": 9.11, "the perfect crystal's density, g/cm³": 9.37, "swelling over the perfect crystal with as many sites, % by volume (unsure by 0.5 points or more)": 8.5, "the largest principal strain of any cell against the perfect crystal, at equal volumes, % (unsure by up to 2 points)": 0.5, "rms move of the atoms from their sites, Å": 0.11, "shortest and typical distance from an atom of the first element to the nearest of the second, Å": {"Nb–Nb": [2.52, 2.66], "Nb–Cu": [2.54, 2.59], "Cu–Cu": [2.4, 2.48]}}, "the first cell": {"vectors, Å": [[3.648, -9.155, 9.176], [3.668, -7.283, -10.978], [12.78, 5.472, -0.026]], "atoms, Å": [["Cu", 16.38, -3.68, -9.17], ["Cu", 16.33, -5.57, -7.33], ["Cu", 16.38, -7.34, -5.5], ["Cu", 14.47, -10.85, -3.57], ["Cu", 16.39, -8.99, -3.67], ["Cu", 18.28, -7.26, -3.68], ["Cu", 16.46, -10.9, -2.03], ["Cu", 10.91, -5.57, -9.11], ["Cu", 12.89, -3.78, -9.13], ["Cu", 14.55, -1.82, -9.17], ["Cu", 9.12, -9.17, -7.32], ["Cu", 10.96, -7.34, -7.31], ["Cu", 12.85, -5.54, -7.26], ["Cu", 14.64, -3.7, -7.34], ["Cu", 9.16, -10.95, -5.51], ["Cu", 10.96, -9.12, -5.54], ["Cu", 12.74, -7.35, -5.52], ["Cu", 14.58, -5.55, -5.47], ["Cu", 16.25, -3.71, -5.43], ["Cu", 9.21, -12.74, -3.64], ["Cu", 10.96, -10.89, -3.69], ["Cu", 12.7, -9.09, -3.68], ["Cu", 14.52, -7.33, -3.72], ["Cu", 16.35, -5.55, -3.65], ["Cu", 9.06, -14.62, -1.86], ["Cu", 11.01, -12.72, -1.87], ["Cu", 12.69, -10.83, -1.82], ["Cu", 14.61, -9.01, -1.88], ["Cu", 16.45, -7.28, -1.79], ["Cu", 16.52, -9.03, -0.01], ["Cu", 18.34, -7.23, 0.03], ["Cu", 5.41, -7.29, -9.15], ["Cu", 9.03, -3.62, -9.16], ["Cu", 7.41, -7.35, -7.27], ["Cu", 9.18, -5.52, -7.27], ["Cu", 12.94, -1.8, -7.29], ["Cu", 14.6, 0.06, -7.42], ["Cu", 7.49, -9.15, -5.38], ["Cu", 9.2, -7.32, -5.52], ["Cu", 10.99, -5.53, -5.5], ["Cu", 12.9, -3.67, -5.52], ["Cu", 14.64, -1.81, -5.49], ["Cu", 7.41, -10.99, -3.66], ["Cu", 9.26, -9.1, -3.68], ["Cu", 10.96, -7.31, -3.66], ["Cu", 12.73, -5.53, -3.72], ["Cu", 14.52, -3.68, -3.65], ["Cu", 7.34, -12.66, -1.86], ["Cu", 9.24, -10.91, -1.86], ["Cu", 10.92, -9.11, -1.79], ["Cu", 12.7, -7.4, -1.8], ["Cu", 16.39, -3.73, -1.84], ["Cu", 7.34, -14.62, 0.08], ["Cu", 11.01, -10.89, 0.04], ["Cu", 12.74, -9.06, 0.06], ["Cu", 14.6, -7.36, 0.04], ["Cu", 16.45, -5.44, 0.01], ["Cu", 12.74, -10.94, 1.86], ["Cu", 14.73, -9.1, 1.86], ["Cu", 16.43, -7.24, 1.74], ["Cu", 3.53, -7.28, -7.34], ["Cu", 5.43, -5.49, -7.2], ["Cu", 7.35, -3.58, -7.22], ["Cu", 7.39, -5.47, -5.58], ["Cu", 9.17, -3.65, -5.47], ["Cu", 11.06, -1.81, -5.54], ["Cu", 12.83, -0.02, -5.55], ["Cu", 5.39, -9.18, -3.53], ["Cu", 7.49, -7.26, -3.67], ["Cu", 9.21, -5.5, -3.73], ["Cu", 11.07, -3.68, -3.78], ["Cu", 12.82, -1.84, -3.73], ["Cu", 14.58, -0.02, -3.66], ["Cu", 5.45, -11.0, -1.81], ["Cu", 9.24, -7.25, -1.78], ["Cu", 11.04, -5.53, -1.82], ["Cu", 12.68, -3.67, -1.83], ["Cu", 14.47, -1.91, -1.83], ["Cu", 7.3, -10.9, 0.03], ["Cu", 9.17, -9.13, 0.04], ["Cu", 10.94, -7.28, 0.08], ["Cu", 12.72, -5.52, 0.08], ["Cu", 14.5, -3.68, 0.05], ["Cu", 7.31, -12.75, 1.86], ["Cu", 9.15, -10.92, 1.87], ["Cu", 10.92, -9.13, 1.83], ["Cu", 12.83, -7.27, 1.8], ["Cu", 14.62, -5.47, 1.78], ["Cu", 16.42, -3.67, 1.86], ["Cu", 14.75, -7.27, 3.62], ["Cu", 16.39, -5.43, 3.62], ["Cu", 3.53, -5.47, -5.53], ["Cu", 5.43, -3.6, -5.56], ["Cu", 7.26, -1.8, -5.46], ["Cu", 3.51, -7.37, -3.54], ["Cu", 7.34, -3.7, -3.82], ["Cu", 9.28, -1.87, -3.81], ["Cu", 11.14, 0.03, -3.75], ["Cu", 12.82, 1.85, -3.64], ["Cu", 5.46, -7.3, -1.81], ["Cu", 7.37, -5.6, -1.77], ["Cu", 11.13, -1.81, -1.89], ["Cu", 12.84, 0.0, -1.84], ["Cu", 5.48, -9.13, 0.01], ["Cu", 7.33, -7.29, 0.07], ["Cu", 9.17, -5.5, 0.09], ["Cu", 11.06, -3.72, 0.1], ["Cu", 12.76, -1.84, 0.04], ["Cu", 14.53, -0.03, 0.01], ["Cu", 5.48, -10.88, 1.8], ["Cu", 7.32, -9.12, 1.78], ["Cu", 9.1, -7.31, 1.85], ["Cu", 10.95, -5.47, 1.9], ["Cu", 12.79, -3.66, 1.9], ["Cu", 14.55, -1.84, 1.88], ["Cu", 7.29, -10.89, 3.6], ["Cu", 9.09, -9.13, 3.61], ["Cu", 10.93, -7.29, 3.52], ["Cu", 12.86, -5.52, 3.58], ["Cu", 14.6, -3.62, 3.65], ["Cu", 12.87, -7.26, 5.41], ["Cu", 14.66, -5.54, 5.52], ["Cu", 3.6, -3.62, -3.69], ["Cu", 5.34, -1.78, -3.78], ["Cu", 10.91, -9.07, 5.35], ["Cu", 3.53, -5.49, -1.8], ["Cu", 11.11, 1.78, -1.87], ["Cu", 12.91, 3.62, -1.83], ["Cu", 5.49, -5.53, 0.06], ["Cu", 7.32, -3.73, 0.12], ["Cu", 11.12, 0.06, 0.04], ["Cu", 12.87, 1.82, 0.01], ["Cu", 5.48, -7.34, 1.84], ["Cu", 7.27, -5.5, 1.84], ["Cu", 9.14, -3.71, 1.85], ["Cu", 11.07, -1.81, 1.91], ["Cu", 12.81, -0.02, 1.86], ["Cu", 5.51, -9.13, 3.61], ["Cu", 7.27, -7.33, 3.59], ["Cu", 9.02, -5.45, 3.58], ["Cu", 10.93, -3.6, 3.58], ["Cu", 12.8, -1.79, 3.71], ["Cu", 14.63, -0.03, 3.63], ["Cu", 5.5, -10.97, 5.55], ["Cu", 7.2, -9.18, 5.48], ["Cu", 14.64, -1.73, 5.5], ["Cu", 10.89, -7.47, 7.37], ["Cu", 12.8, -5.73, 7.33], ["Cu", 14.69, -3.65, 7.3], ["Cu", 1.85, -3.66, -1.81], ["Cu", 3.59, -1.85, -1.8], ["Cu", 5.29, -0.04, -1.82], ["Cu", 3.59, -3.7, 0.06], ["Cu", 5.45, -1.82, 0.08], ["Cu", 7.21, 0.0, 0.09], ["Cu", 9.15, 1.68, 0.08], ["Cu", 3.65, -5.48, 1.84], ["Cu", 5.46, -3.7, 1.8], ["Cu", 7.25, -1.86, 1.88], ["Cu", 9.13, 0.03, 1.94], ["Cu", 10.98, 1.74, 1.86], ["Cu", 3.69, -7.27, 3.62], ["Cu", 5.52, -5.5, 3.63], ["Cu", 7.25, -3.65, 3.62], ["Cu", 9.1, -1.85, 3.59], ["Cu", 10.93, -0.09, 3.7], ["Cu", 5.59, -7.26, 5.48], ["Cu", 7.27, -5.4, 5.46], ["Cu", 9.05, -3.6, 5.44], ["Cu", 10.85, -1.87, 5.47], ["Cu", 5.52, -9.15, 7.4], ["Cu", 7.21, -7.32, 7.41], ["Cu", 9.0, -5.41, 7.35], ["Cu", 1.83, -1.88, 0.08], ["Cu", 3.61, -0.09, 0.03], ["Cu", 5.4, 1.75, -0.07], ["Cu", 1.81, -3.74, 1.86], ["Cu", 3.68, -1.87, 1.81], ["Cu", 5.48, -0.08, 1.88], ["Cu", 3.77, -3.73, 3.64], ["Cu", 3.76, -5.52, 5.46], ["Cu", 3.75, -7.2, 7.29], ["Cu", 0.09, -0.04, 0.0], ["Nb", 14.58, -12.85, -1.79], ["Nb", 18.36, -9.12, -1.85], ["Nb", 14.71, -10.87, -0.04], ["Nb", 7.28, -5.51, -9.11], ["Nb", 5.48, -9.16, -7.31], ["Nb", 10.99, -3.64, -7.36], ["Nb", 5.5, -10.91, -5.49], ["Nb", 14.49, -5.53, -1.79], ["Nb", 9.18, -12.75, -0.01], ["Nb", 5.47, -7.44, -5.43], ["Nb", 7.34, -9.11, -1.84], ["Nb", 12.84, -9.09, 3.63], ["Nb", 5.44, -5.53, -3.74], ["Nb", 9.17, -3.65, -1.84], ["Nb", 16.5, -3.62, 5.48], ["Nb", 18.2, -7.25, 3.63], ["Nb", 5.52, -3.67, -1.78], ["Nb", 7.26, -1.74, -1.96], ["Nb", 9.22, 0.0, -1.93], ["Nb", 3.58, -7.34, 0.01], ["Nb", 9.24, -1.79, 0.1], ["Nb", 9.06, -7.28, 5.52], ["Nb", 10.9, -5.49, 5.47], ["Nb", 12.74, -3.7, 5.57], ["Nb", 10.96, 3.63, -0.07]]}, "run_times": ["relaxations with the learned potential PET-MAD, and not DFT, 4 runs (208 atoms): 27 to 42 s each on 4 vCPUs (AMD EPYC, Intel Xeon).", "PBEsol relaxation, in VASP, 4 runs (208 atoms): 903 to 4,561 s each on 32 vCPUs (AMD EPYC, Intel Xeon).", "r²SCAN single point with optical matrix elements, in VASP, 6 runs (208 atoms): 2,275 to 7,946 s each on 32 vCPUs (AMD EPYC, Intel Xeon).", "PBEsol single point with optical matrix elements, in VASP, 6 runs (208 atoms): 2,152 to 13,543 s each on 32 vCPUs (AMD EPYC, Intel Xeon).", "LDA single point with optical matrix elements, in VASP, 6 runs (208 atoms): 2,284 to 6,989 s each on 32 vCPUs (AMD EPYC, Intel Xeon)."]}